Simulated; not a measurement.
{"formula": "C20H14OS", "space_group": "P2_1/m", "property": "electric field gradients and quadrupole couplings", "method": {"name": "r²SCAN+rVV10", "program": "dft", "known_error": "In our tests on 74 crystals, 83 quadrupole couplings of various elements lay typically 10% from the measured ones, and within 25% four times in five, though small ones can be far off."}, "notes": ["The gradients are for atoms at rest. Vzz is the tensor's principal value of largest size. A coupling is the size of eQVzz/h, for the isotope's tabulated quadrupole moment Q (Stone, IAEA, INDC(NDS)-0833, 2021). A site's number counts its element's sites in the structure's order.", "Our tests had no ²H. Where water or a CH₃, NH₃ or NH₄ group turns, a measured coupling is an average, and can be far smaller."], "caution": "Some of these results are doubtful; see the notes after them.", "structure": {"cell": {"a": 10.123, "b": 6.51, "c": 11.351, "beta": 110.67}, "sites": [["C", "2e", 0.0404, 0.25, 0.0626], ["C", "2e", 0.0694, 0.25, 0.6159], ["C", "2e", 0.0834, 0.25, 0.496], ["C", "2e", 0.1048, 0.25, 0.2856], ["C", "2e", 0.1452, 0.25, 0.1807], ["C", "2e", 0.178, 0.25, 0.7358], ["C", "2e", 0.3196, 0.25, 0.759], ["C", "2e", 0.3849, 0.25, 0.998], ["C", "2e", 0.4278, 0.25, 0.8833], ["C", "2e", 0.592, 0.25, 0.4367], ["C", "2e", 0.6008, 0.25, 0.5618], ["C", "2e", 0.7011, 0.25, 0.3891], ["C", "2e", 0.719, 0.25, 0.6716], ["C", "2e", 0.8457, 0.25, 0.4541], ["C", "2e", 0.8579, 0.25, 0.1547], ["C", "2e", 0.8609, 0.25, 0.6845], ["C", "2e", 0.8979, 0.25, 0.0498], ["C", "2e", 0.9209, 0.25, 0.5919], ["C", "2e", 0.9509, 0.25, 0.3985], ["C", "2e", 0.9612, 0.25, 0.2757], ["H", "2e", 0.0702, 0.25, 0.9799], ["H", "2e", 0.1444, 0.25, 0.8166], ["H", "2e", 0.2558, 0.25, 0.1908], ["H", "2e", 0.36, 0.25, 0.6823], ["H", "2e", 0.4796, 0.25, 0.0822], ["H", "2e", 0.4858, 0.25, 0.367], ["H", "2e", 0.5004, 0.25, 0.5761], ["H", "2e", 0.6688, 0.25, 0.2872], ["H", "2e", 0.6959, 0.25, 0.7581], ["H", "2e", 0.7464, 0.25, 0.1406], ["H", "2e", 0.8161, 0.25, 0.9574], ["H", "2e", 0.9344, 0.25, 0.781], ["H", "4f", 0.3225, 0.1134, -0.0006], ["O", "2e", 0.554, 0.25, 0.8956], ["S", "2e", 0.2213, 0.25, 0.4416]], "relaxed_in": "r²SCAN+rVV10", "starting_structure": "a measured one from the Crystallography Open Database"}, "values": {"sites": {"C1": {"Vzz_1e21_V_per_m2": 2.67, "asymmetry": 0.18}, "C2": {"Vzz_1e21_V_per_m2": 0.96, "asymmetry": 0.73}, "C3": {"Vzz_1e21_V_per_m2": -2.52, "asymmetry": 0.34}, "C4": {"Vzz_1e21_V_per_m2": -2.55, "asymmetry": 0.11}, "C5": {"Vzz_1e21_V_per_m2": 2.38, "asymmetry": 0.24}, "C6": {"Vzz_1e21_V_per_m2": 3.66, "asymmetry": 0.23}, "C7": {"Vzz_1e21_V_per_m2": 1.68, "asymmetry": 0.58}, "C8": {"Vzz_1e21_V_per_m2": 0.62, "asymmetry": 0.4}, "C9": {"Vzz_1e21_V_per_m2": 4.61, "asymmetry": 0.19}, "C10": {"Vzz_1e21_V_per_m2": 2.76, "asymmetry": 0.1}, "C11": {"Vzz_1e21_V_per_m2": 3.67, "asymmetry": 0.03}, "C12": {"Vzz_1e21_V_per_m2": 3.45, "asymmetry": 0.07}, "C13": {"Vzz_1e21_V_per_m2": 3.02, "asymmetry": 0.15}, "C14": {"Vzz_1e21_V_per_m2": 2.54, "asymmetry": 0.37}, "C15": {"Vzz_1e21_V_per_m2": 2.66, "asymmetry": 0.24}, "C16": {"Vzz_1e21_V_per_m2": 3.55, "asymmetry": 0.08}, "C17": {"Vzz_1e21_V_per_m2": 2.91, "asymmetry": 0.03}, "C18": {"Vzz_1e21_V_per_m2": 2.68, "asymmetry": 0.4}, "C19": {"Vzz_1e21_V_per_m2": 1.37, "asymmetry": 0.19}, "C20": {"Vzz_1e21_V_per_m2": 2.04, "asymmetry": 0.4}, "H1": {"Vzz_1e21_V_per_m2": 2.98, "asymmetry": 0.08, "isotope": "2H", "quadrupole_coupling_size_MHz": 0.206, "highest_NQR_line_MHz": 0.158}, "H2": {"Vzz_1e21_V_per_m2": 2.88, "asymmetry": 0.07, "isotope": "2H", "quadrupole_coupling_size_MHz": 0.199, "highest_NQR_line_MHz": 0.153}, "H3": {"Vzz_1e21_V_per_m2": 2.9, "asymmetry": 0.08, "isotope": "2H", "quadrupole_coupling_size_MHz": 0.201, "highest_NQR_line_MHz": 0.154}, "H4": {"Vzz_1e21_V_per_m2": 2.92, "asymmetry": 0.09, "isotope": "2H", "quadrupole_coupling_size_MHz": 0.202, "highest_NQR_line_MHz": 0.156}, "H5": {"Vzz_1e21_V_per_m2": 2.88, "asymmetry": 0.03, "isotope": "2H", "quadrupole_coupling_size_MHz": 0.199, "highest_NQR_line_MHz": 0.151}, "H6": {"Vzz_1e21_V_per_m2": 2.87, "asymmetry": 0.09, "isotope": "2H", "quadrupole_coupling_size_MHz": 0.198, "highest_NQR_line_MHz": 0.153}, "H7": {"Vzz_1e21_V_per_m2": 2.87, "asymmetry": 0.07, "isotope": "2H", "quadrupole_coupling_size_MHz": 0.199, "highest_NQR_line_MHz": 0.152}, "H8": {"Vzz_1e21_V_per_m2": 2.89, "asymmetry": 0.08, "isotope": "2H", "quadrupole_coupling_size_MHz": 0.199, "highest_NQR_line_MHz": 0.153}, "H9": {"Vzz_1e21_V_per_m2": 2.74, "asymmetry": 0.08, "isotope": "2H", "quadrupole_coupling_size_MHz": 0.189, "highest_NQR_line_MHz": 0.146}, "H10": {"Vzz_1e21_V_per_m2": 2.92, "asymmetry": 0.06, "isotope": "2H", "quadrupole_coupling_size_MHz": 0.202, "highest_NQR_line_MHz": 0.154}, "H11": {"Vzz_1e21_V_per_m2": 2.91, "asymmetry": 0.05, "isotope": "2H", "quadrupole_coupling_size_MHz": 0.201, "highest_NQR_line_MHz": 0.153}, "H12": {"Vzz_1e21_V_per_m2": 2.87, "asymmetry": 0.08, "isotope": "2H", "quadrupole_coupling_size_MHz": 0.198, "highest_NQR_line_MHz": 0.152}, "H13": {"Vzz_1e21_V_per_m2": 2.75, "asymmetry": 0.03, "isotope": "2H", "quadrupole_coupling_size_MHz": 0.19, "highest_NQR_line_MHz": 0.144}, "O": {"Vzz_1e21_V_per_m2": -17.7, "asymmetry": 0.14, "Vzz_axis": "at 90° to its shortest bond (to C)", "isotope": "17O", "quadrupole_coupling_size_MHz": 11.0, "highest_NQR_line_MHz": 3.28}, "S": {"Vzz_1e21_V_per_m2": 18.1, "asymmetry": 0.88, "isotope": "33S", "quadrupole_coupling_size_MHz": 30.3, "highest_NQR_line_MHz": 17.0}}}, "ground_state": {"method": "r²SCAN+rVV10", "program": "dft", "energy_above_hull_meV_per_atom": 198, "magnetic_order": "none"}, "notes_on_the_results": {"notes": ["By Löwdin's projections, O's p orbital along the axis of Vzz holds 1.87 electrons, and the two across it 1.45 each on average. These counts move charge from anions to cations, so they compare only between sites with like neighbours, and to about 0.03 electron. In our tests such counts followed large changes of a gradient, but not always those of about 10%.", "Where the asymmetry is near 1, Vzz's sign and axis say little.", "The remaining notes are on the crystal's structure and ground state.", "Its volume ends 6% smaller than in the measured structure from which it began. The calculation leaves out thermal and zero-point expansion.", "In our tests on crystals of molecules, so narrow a gap in r²SCAN+rVV10 was typically 25 to 40% narrower than HSE06's, which may itself be too narrow."]}, "run_times": {"this_property": ["r²SCAN+rVV10 single point with electric field gradients (72 atoms, 54 k-points): 15 s on 16 vCPUs (AMD EPYC).", "r²SCAN+rVV10 single point (72 atoms, 54 k-points): 21 s on 16 vCPUs (AMD EPYC).", "Together these used 9.6 vCPU-minutes."]}}